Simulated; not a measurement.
{"material": "amorphous Sn₄₉In₃₄Mg₁₇ oxide", "family": "amorphous oxide semiconductors", "design": {"base": "Sn", "second": "In", "second_percent": 34, "third": "Mg", "third_percent": 17, "fourth": null, "fourth_percent": 0}, "nominal_atomic_percent": {"In": 12.78, "Mg": 6.39, "O": 62.41, "Sn": 18.42}, "method": "One cell of this glass, which learned potentials quenched from the melt and DFT then relaxed. One cell's values scatter about the glass's. Springs kept the hot anions from pairing. So fast a quench leaves more disorder than a real glass has, and the composition may really crystallise or unmix. VASP then calculated the cells in r²SCAN+rVV10 at one k-point, without spin. A cell counts as relaxed if no force is over 0.15 eV/Å. A learned potential proposes how the ions follow a strain or a field, and directions in which it slides are pinned. That can leave one cell's modulus a fifth too high. The moduli are Voigt's averages, an upper bound. Neighbours are counted within 1.32 times the cation's usual distance to its three nearest anions, and their means are over the cations. The mean bond length averages each kind of bond's median. The formation energy is from the elements' crystals and molecules, whose runs had their own cutoff and k-meshes, with no correction. The electrons' responses are plain r²SCAN's. ε∞ is from our DFT code, by perturbation theory on a 3×3×3 mesh, with the cells as VASP had relaxed them. The ions' part of κ is VASP's, with Born charges from a finite field at one k-point. The spectrum is VASP's, of independent electrons on a 3×3×3 mesh, with the empty bands raised by HSE06's shift. Tauc's line is fitted where α is 30,000 to 200,000 per cm, and no gap is given where it ends well below the cells' lowest transitions. The index is at 633 nm, from our DFT code's ε∞, with that spectrum's dispersion.", "check_against_measurements": {"summary": "Against measurements on dense films and bulk glasses of oxides and oxynitrides, this method's mean error, and its root-mean-square error in a change, were: density 1% low and 5% (45 cases); Young's modulus 18% low and 21% (29 cases); index 1% high and 3% (34 cases); dielectric constant κ 3% low and 37% (76 cases); Tauc gap 13% low and 23% (31 cases, and 1 with no value). Over amorphous materials of all sorts, they were 1% high and 2% for 50 bond lengths, and 1% high and 13% for 53 coordination numbers. No formation energy or thermal conductivity was compared. Those cases had ε∞ from VASP's finite field at one k-point, so the index and κ with our DFT code's ε∞ haven't been compared with measurements.", "properties": {"density": {"bar": "met", "least_change_taken_as_resolved": "12%"}, "Young's modulus": {"bar": "missed, with an error in a change of 21% (23% among films), against a bar of 11% and 64% for predicting no change", "least_change_taken_as_resolved": "26%"}, "refractive index": {"bar": "missed, with an error in a change of 4.1% among films, against a bar of 3.5% and 19% for predicting no change", "least_change_taken_as_resolved": "7%"}, "dielectric constant κ": {"bar": "missed, with an error in a change of 37% (45% among films), against a bar of 15% and 90% for predicting no change", "least_change_taken_as_resolved": "57%"}, "mean bond length": {"bar": "missed, with an error in a change of 2.7% among films, against a bar of 2% and 22% for predicting no change", "least_change_taken_as_resolved": "4%"}, "mean coordination number": {"bar": "missed, with an error in a change of 13% (15% among films), against a bar of 10% and 69% for predicting no change", "least_change_taken_as_resolved": "17%"}}}, "atoms_in_the_cell": {"In": 12, "Mg": 6, "O": 60, "Sn": 18}, "density_g_per_cm3": 6.034, "youngs_modulus_gpa": 87.837, "mean_coordination": 5.417, "mean_bond_length_angstrom": 2.078, "formation_energy_ev_per_atom": -1.891, "static_dielectric_constant": 13.781, "refractive_index": 2.066, "bulk_modulus_gpa": 90.597, "shear_modulus_gpa": 32.814, "electronic_dielectric_constant": 4.05, "hse06_gap_between_levels_at_gamma_ev": 2.273, "failures": [], "structure_from_the_learned_potential": {"cubic_cell_side_angstrom": 10.854, "positions_angstrom": {"In": [[5.543, 1.722, 5.41], [7.653, 8.331, 4.699], [8.518, 1.105, 7.954], [3.908, 5.705, 2.197], [8.804, 4.578, 5.364], [2.868, 10.683, 7.59], [10.84, 1.065, 1.774], [5.078, 10.587, 9.963], [0.21, 7.271, 2.211], [8.56, 9.09, 0.216], [5.302, 8.207, 7.455], [2.086, 10.258, 0.378]], "Mg": [[1.417, 1.85, 9.556], [3.191, 2.915, 6.897], [7.849, 6.272, 1.88], [8.178, 0.24, 3.224], [8.291, 7.417, 8.015], [1.364, 4.663, 4.007]], "O": [[10.059, 5.141, 0.92], [0.985, 6.844, 7.447], [8.123, 0.09, 9.642], [0.953, 9.977, 7.072], [8.911, 2.715, 0.517], [4.635, 1.908, 3.567], [7.682, 5.642, 10.789], [4.929, 3.683, 6.232], [3.08, 0.561, 9.711], [4.844, 10.121, 8.004], [9.754, 0.817, 6.375], [9.49, 8.338, 9.407], [5.781, 1.624, 10.602], [9.578, 1.846, 3.348], [10.205, 4.887, 3.843], [2.009, 0.663, 2.117], [1.321, 5.9, 9.953], [7.98, 3.011, 8.852], [0.969, 0.415, 4.72], [3.764, 7.101, 8.571], [5.517, 4.622, 9.375], [7.288, 4.96, 6.828], [7.662, 4.399, 2.335], [7.148, 8.317, 6.632], [4.014, 9.188, 0.415], [7.536, 6.255, 4.372], [9.019, 10.77, 1.427], [2.493, 3.215, 10.577], [1.597, 8.204, 1.005], [3.612, 0.994, 5.894], [3.67, 9.97, 3.574], [4.95, 4.737, 3.627], [9.122, 7.766, 1.811], [1.615, 1.814, 7.571], [6.978, 1.524, 2.305], [0.589, 3.122, 1.914], [4.884, 3.902, 1.237], [6.554, 9.981, 0.603], [1.772, 5.55, 2.16], [10.423, 3.787, 6.52], [6.579, 7.708, 9.139], [1.907, 2.875, 4.769], [0.824, 8.479, 3.968], [9.091, 9.744, 4.263], [0.066, 3.568, 9.582], [6.779, 1.63, 6.984], [2.293, 4.605, 7.357], [0.439, 0.56, 10.663], [6.205, 7.261, 1.355], [2.361, 6.249, 4.818], [9.459, 5.649, 8.521], [1.809, 8.992, 9.331], [9.767, 8.377, 6.655], [3.179, 8.532, 6.254], [4.482, 2.495, 8.414], [3.982, 6.196, 0.2], [6.592, 9.598, 3.432], [4.201, 7.552, 3.065], [4.851, 6.519, 6.207], [7.022, 3.34, 4.648]], "Sn": [[2.834, 0.967, 3.924], [7.624, 1.128, 0.45], [2.637, 7.417, 10.247], [8.969, 4.346, 10.046], [2.897, 6.465, 6.789], [0.455, 2.014, 5.933], [5.893, 6.362, 10.363], [6.244, 3.452, 7.849], [9.492, 3.627, 2.364], [6.062, 3.225, 2.744], [0.196, 8.531, 8.229], [1.106, 4.444, 0.491], [4.431, 3.107, 10.309], [2.816, 8.274, 4.304], [5.952, 5.206, 5.258], [5.295, 8.99, 2.053], [10.66, 9.719, 5.398], [0.457, 4.977, 8.11]]}}, "structure_relaxed_by_dft": {"cubic_cell_side_angstrom": 10.834, "positions_angstrom": {"In": [[5.547, 1.7, 5.392], [7.654, 8.308, 4.681], [8.518, 1.1, 7.951], [3.896, 5.685, 2.198], [8.789, 4.578, 5.358], [2.862, 10.675, 7.568], [10.809, 1.059, 1.773], [5.071, 10.568, 9.941], [0.195, 7.237, 2.219], [8.519, 9.066, 0.224], [5.293, 8.206, 7.436], [2.076, 10.234, 0.372]], "Mg": [[1.402, 1.844, 9.527], [3.184, 2.901, 6.869], [7.822, 6.265, 1.876], [8.167, 0.253, 3.242], [8.276, 7.409, 7.99], [1.363, 4.663, 4.013]], "O": [[10.045, 5.142, 0.916], [0.99, 6.829, 7.433], [8.087, 0.082, 9.627], [0.951, 9.951, 7.065], [8.898, 2.709, 0.526], [4.631, 1.903, 3.545], [7.653, 5.622, 10.77], [4.923, 3.664, 6.217], [3.072, 0.565, 9.694], [4.833, 10.113, 7.985], [9.735, 0.805, 6.364], [9.464, 8.327, 9.395], [5.768, 1.629, 10.595], [9.584, 1.863, 3.396], [10.19, 4.908, 3.833], [2.001, 0.661, 2.104], [1.327, 5.887, 9.933], [7.969, 2.996, 8.846], [0.982, 0.401, 4.709], [3.764, 7.096, 8.563], [5.499, 4.615, 9.346], [7.277, 4.95, 6.831], [7.646, 4.39, 2.323], [7.135, 8.315, 6.612], [3.998, 9.146, 0.4], [7.53, 6.235, 4.367], [8.999, 10.749, 1.44], [2.486, 3.209, 10.548], [1.583, 8.182, 1.024], [3.612, 0.99, 5.874], [3.665, 9.952, 3.544], [4.947, 4.732, 3.626], [9.095, 7.754, 1.821], [1.598, 1.816, 7.538], [6.982, 1.53, 2.317], [0.584, 3.105, 1.902], [4.868, 3.891, 1.233], [6.526, 9.974, 0.619], [1.766, 5.531, 2.161], [10.411, 3.789, 6.495], [6.571, 7.715, 9.126], [1.907, 2.873, 4.744], [0.816, 8.457, 3.961], [9.079, 9.731, 4.256], [0.064, 3.558, 9.562], [6.787, 1.617, 6.966], [2.303, 4.596, 7.34], [0.423, 0.554, 10.636], [6.194, 7.263, 1.343], [2.355, 6.241, 4.809], [9.447, 5.638, 8.502], [1.797, 8.972, 9.322], [9.752, 8.332, 6.631], [3.173, 8.53, 6.236], [4.477, 2.472, 8.393], [3.97, 6.173, 0.202], [6.574, 9.587, 3.439], [4.197, 7.531, 3.06], [4.845, 6.514, 6.192], [7.026, 3.334, 4.642]], "Sn": [[2.832, 0.973, 3.908], [7.61, 1.13, 0.457], [2.636, 7.409, 10.242], [8.953, 4.34, 10.031], [2.899, 6.459, 6.778], [0.439, 2.013, 5.89], [5.872, 6.357, 10.332], [6.237, 3.434, 7.835], [9.477, 3.625, 2.372], [6.048, 3.222, 2.738], [0.191, 8.505, 8.216], [1.108, 4.433, 0.492], [4.42, 3.101, 10.282], [2.808, 8.262, 4.288], [5.941, 5.193, 5.259], [5.274, 8.981, 2.057], [10.645, 9.697, 5.392], [0.467, 4.961, 8.093]]}}, "run_times": ["r²SCAN response to a field in our DFT code, 4 runs (96 to 103 atoms): 28 to 29 s each on one H100."]}